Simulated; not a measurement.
{"formula": "CaMnN3", "space_group": "Cmcm", "property": "plasma frequency and Fermi velocity", "method": {"name": "r²SCAN", "program": "The DFT code and BoltzTraP2 26.3.1", "known_error": "In our tests on 28 metals, its plasma frequencies missed the measured ones by 13% in the median and were mostly too high, most of all in the magnets Fe and FeSn, at 1.7 and 2.6 times the measured."}, "notes": ["BoltzTraP2 interpolated the bands from 707 irreducible k-points. The sums over the Fermi surface are at 300 K, without spin–orbit coupling. The plasma frequency is Drude's, unscreened. All electrons are taken to have one mean free path λ, which isn't calculated. Correlations that make electrons heavier are left out.", "These are the figures of the magnetic order that is given, and can change much with that order.", "The remaining notes are on the crystal's structure and ground state.", "r²SCAN can give a metal moments that are too large, or that the real one lacks, and can choose the wrong order."], "caution": "The crystal's structure or ground state is in some doubt; see the notes after the results.", "values": {"plasma_frequency_eV": 2.3, "rms_fermi_velocity_1e5_m_per_s": 2.94, "resistivity_times_mean_free_path_1e-16_ohm_m2": 28.8, "lowest_plasma_frequency_eV": 0.96, "highest_plasma_frequency_eV": 3.26, "resistivity_times_mean_free_path_along_best_axis_1e-16_ohm_m2": 14.5, "resistivity_times_mean_free_path_along_worst_axis_1e-16_ohm_m2": 147}, "structure": {"cell": {"a": 3.996, "b": 11.391, "c": 5.539}, "sites": [["Ca", "4c", 0, 0.3782, 0.25], ["Mn", "4c", 0, 0.0954, 0.25], ["N", "4a", 0, 0, 0], ["N", "8g", 0.1565, 0.6992, 0.25]], "relaxed_in": "r²SCAN", "starting_structure": "a calculated one from the Alexandria database"}, "ground_state": {"method": "r²SCAN", "program": "dft", "energy_above_hull_meV_per_atom": 159, "magnetic_order": "antiferromagnetic"}, "notes_on_the_results": {"notes": ["The plasma frequency is 3.26 eV along a, 2.06 along c and 0.96 along b, with a root mean square of 2.30. On their own k-mesh, these sums have 0.29 states per eV and atom at the Fermi level.", "The resistivity times λ is 14.5 × 10⁻¹⁶ Ω m² along a, 34.9 along c and 147 along b, with a harmonic mean of 28.8.", "The remaining notes are on the crystal's structure and ground state.", "Without a U, r²SCAN may turn an insulating nitride with moments into a metal: in our tests HSE06 opened a gap of over 0.3 eV in 12 of 40 such metals."]}, "run_times": {"this_property": ["r²SCAN single point with band energies, 5 runs (10 atoms, 756 k-points, spin-polarised): from 26 s (bands at 116 k-points) to 50 s (bands at 320 k-points) on 16 vCPUs (AMD EPYC), summing to 3.0 min.", "BoltzTraP2, band interpolation and Boltzmann transport, 3 runs (10 atoms, 6 bands): from 3 s (116 irreducible k-points) to 4 s (707 irreducible k-points) on 4 vCPUs (Intel Xeon), summing to 10 s.", "Together these used 48 vCPU-minutes."]}}